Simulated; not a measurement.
{"formula": "Pd2SnGe", "space_group": "Pmn2_1", "property": "Bader charges", "method": {"name": "r²SCAN, with Bader's analysis of the density", "program": "our DFT code", "known_error": "In our tests on over 100 crystals, our DFT code's and VASP's mean charges of an element differed by 0.01 e in the median, and by about 0.3 e at most, in perchlorates, where our DFT code's match a calculation with all the electrons."}, "notes": ["A Bader charge is not an oxidation state: in a salt it's usually smaller, and in an alloy it also counts how the atoms share the space.", "Our own script averages the atoms' charges, and gives any maximum of the density on a bond between two like atoms of a non-metal or metalloid to those atoms.", "Electrons between the atoms, as in an electride, count as an atom's unless the density has a maximum there.", "The values leave out spin–orbit coupling."], "values": {"mean_charges_e": {"Pd": -0.47, "Sn": 0.61, "Ge": 0.33}, "mean_basin_volumes_Å3": {"Pd": 18.1, "Sn": 19.1, "Ge": 15.8}}, "structure": {"cell": {"a": 3.636, "b": 6.143, "c": 6.363}, "sites": [["Pd", "2a", 0, 0.2221, 0], ["Pd", "2a", 0, 0.7662, 0.1199], ["Sn", "2a", 0, 0.5554, 0.7302], ["Ge", "2a", 0, 0.0628, 0.3911]], "relaxed_in": "r²SCAN", "starting_structure": "a calculated one from the Open Quantum Materials Database"}, "ground_state": {"method": "r²SCAN", "program": "our DFT code", "energy_above_hull_meV_per_atom": 8, "magnetic_order": "none"}, "run_times": {"this_property": ["Our DFT code, r²SCAN single point with Bader charges (8 atoms, 576 k-points): 83 s on 4 vCPUs (Intel Xeon)."]}}